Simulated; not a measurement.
{"formula": "Mg4Ta2O9", "space_group": "P-3c1", "property": "the optical frequencies, with the atoms that move in each", "method": {"name": "lattice dynamics at Γ, starting from the crystal as relaxed in HSE06", "program": "our DFT code", "run_in": "HSE06", "as_run": ["Our DFT code calculated the vibrations at Γ by perturbation theory in HSE06, for the relaxed crystal."], "in_general": "The harmonic frequencies at the zone centre of the primitive cell are calculated in the ground state's own method and magnetic order, for a metal or an insulator. They leave out the longitudinal shift, anharmonicity and the rest of the zone, so they can't show that a crystal is stable. Against 15 or more crystals' measurements, r²SCAN's and HSE06's highest frequency was typically 2 or 3% off, more if soft. Our DFT code gives the force constants, or VASP the forces on displaced atoms, from which our own scripts take them. The scripts impose the crystal's symmetry and the acoustic sum rule, and find the modes."}, "notes": ["Our DFT code calculated the vibrations at Γ by perturbation theory in HSE06, for the relaxed crystal."], "values": {"lowest_optical_vibration_at_Γ_in_cm⁻¹": 77, "highest_vibration_at_Γ_without_the_longitudinal_shift_in_cm⁻¹": 830}, "structure": {"cell": {"a": 5.155, "c": 14.029}, "sites": [["Mg", "4d", "1/3", "2/3", 0.0162], ["Mg", "4d", "1/3", "2/3", 0.3091], ["Ta", "4c", 0, 0, 0.1427], ["O", "6f", 0.2874, 0, 0.25], ["O", "12g", 0.0287, 0.3459, 0.9151]], "relaxed_in": "HSE06", "starting_structure": "a measured one from the Crystallography Open Database"}, "notes_on_the_results": {"notes": ["Optical vibrations at Γ in cm⁻¹, each with the element that has the largest share of its kinetic energy: 77 (×2, 70% Ta), 81 (×2, 66% Ta), 119 (×2, 88% Ta), 121 (85% Ta), 192 (68% Ta), 196 (62% Mg), 199 (54% Ta), 216 (65% Mg), 217 (×2, 52% O), 218 (90% Mg), 235 (×2, 47% Mg), 251 (59% Mg), 256 (×2, 88% O), 265 (×2, 86% O), 275 (89% Mg), 294 (77% O), 298 (×2, 52% O), 304 (×2, 51% O), 308 (×2, 61% Mg), 319 (82% Mg), 323 (×2, 52% Mg), 324 (×2, 53% O), 327 (70% Mg), 335 (×2, 52% O), 353 (68% Mg), 357 (×2, 73% Mg), 358 (×2, 82% Mg), 359 (92% O), 375 (×2, 63% Mg), 377 (85% O), 384 (×2, 85% O), 392 (83% O), 394 (98% O), 398 (×2, 56% O), 414 (×2, 78% O), 414 (86% O), 416 (×2, 70% O), 429 (×2, 81% O), 437 (98% O), 458 (96% O), 473 (97% O), 484 (×2, 96% O), 486 (×2, 96% O), 515 (66% O), 581 (×2, 97% O), 582 (×2, 97% O), 621 (79% O), 623 (×2, 94% O), 626 (×2, 93% O), 643 (97% O), 648 (94% O), 675 (×2, 94% O), 677 (×2, 94% O), 709 (86% O), 776 (99% O), 823 (94% O), 825 (96% O), 830 (97% O). In a polar crystal these are the transverse frequencies.", "Each element's frequency in cm⁻¹, if one of its atoms moved in every primitive cell, all in step, with the other atoms held, as a root mean square over sites and directions: Mg 330, Ta 235 and O 498. The root mean square of all the frequencies at Γ, with the three acoustic ones as zero, is 430 cm⁻¹."]}, "run_times": {"this_calculation": ["Our DFT code, HSE06 DFPT Γ-point phonons with their ground state (30 atoms, 36 k-points): 33 min on 32 vCPUs (Intel Xeon)."]}}